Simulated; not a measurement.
{"formula": "Sr2Pt5Zn5", "space_group": "Pmmm", "property": "plasma frequency and Fermi velocity", "method": {"name": "r²SCAN", "program": "The DFT code and BoltzTraP2 26.3.1", "known_error": "In our tests on 28 metals, its plasma frequencies missed the measured ones by 13% in the median and were mostly too high, most of all in the magnets Fe and FeSn, at 1.7 and 2.6 times the measured."}, "notes": ["BoltzTraP2 interpolated the bands from 1128 irreducible k-points. The sums over the Fermi surface are at 300 K, without spin–orbit coupling. The plasma frequency is Drude's, unscreened. All electrons are taken to have one mean free path λ, which isn't calculated. Correlations that make electrons heavier are left out."], "structure": {"cell": {"a": 4.16, "b": 5.455, "c": 9.687}, "sites": [["Sr", "1a", 0, 0, 0], ["Sr", "1g", 0, 0.5, 0.5], ["Pt", "1d", 0.5, 0, 0.5], ["Pt", "2q", 0, 0, 0.3168], ["Pt", "2r", 0, 0.5, 0.1673], ["Zn", "1f", 0.5, 0.5, 0], ["Zn", "4v", 0.5, 0.2493, 0.2528]], "relaxed_in": "r²SCAN", "starting_structure": "a calculated one from the Alexandria database"}, "values": {"plasma_frequency_eV": 4.46, "rms_fermi_velocity_1e5_m_per_s": 6.85, "resistivity_times_mean_free_path_1e-16_ohm_m2": 18.6, "lowest_plasma_frequency_eV": 3.28, "highest_plasma_frequency_eV": 5.97, "resistivity_times_mean_free_path_along_best_axis_1e-16_ohm_m2": 11.5, "resistivity_times_mean_free_path_along_worst_axis_1e-16_ohm_m2": 27.1}, "ground_state": {"method": "r²SCAN", "program": "dft", "energy_above_hull_meV_per_atom": 67, "magnetic_order": "none"}, "notes_on_the_results": {"notes": ["The plasma frequency is 5.97 eV along a, 3.64 along c and 3.28 along b, with a root mean square of 4.46. On their own k-mesh, these sums have 0.30 states per eV and atom at the Fermi level.", "The resistivity times λ is 11.5 × 10⁻¹⁶ Ω m² along a, 26.7 along c and 27.1 along b, with a harmonic mean of 18.6."]}, "run_times": {"this_property": ["r²SCAN single point with band energies, 7 runs (12 atoms, 210 k-points): from 16 s (bands at 72 k-points) to 75 s (bands at 320 k-points) on 16 vCPUs, summing to 4.1 min.", "BoltzTraP2, band interpolation and Boltzmann transport, 4 runs (12 atoms, 6 bands): from 6 s (72 irreducible k-points) to 15 s (1,128 irreducible k-points) on 4 vCPUs (AMD EPYC), summing to 39 s.", "Together these used 68 vCPU-minutes."]}}